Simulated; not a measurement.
{"formula": "Sc2GaAlC", "space_group": "P4/mmm", "property": "Bader charges", "method": {"name": "r²SCAN, with Bader's analysis of the density", "program": "our DFT code", "known_error": "In our tests on over 100 crystals, our DFT code's and VASP's mean charges of an element differed by 0.01 e in the median, and by about 0.3 e at most, in perchlorates, where our DFT code's match a calculation with all the electrons."}, "notes": ["A Bader charge is not an oxidation state: in a salt it's usually smaller, and in an alloy it also counts how the atoms share the space.", "Our own script averages the atoms' charges, and gives any maximum of the density on a bond between two like atoms of a non-metal or metalloid to those atoms.", "Electrons between the atoms, as in an electride, count as an atom's unless the density has a maximum there."], "values": {"mean_charges_e": {"Sc": 1.55, "Ga": -1.79, "Al": 1.57, "C": -2.88}, "mean_basin_volumes_Å3": {"Sc": 11.1, "Ga": 29.6, "Al": 9.9, "C": 18.4}}, "structure": {"cell": {"a": 4.525, "c": 3.913}, "sites": [["Sc", "2e", 0, 0.5, 0.5], ["Ga", "1a", 0, 0, 0], ["Al", "1c", 0.5, 0.5, 0], ["C", "1d", 0.5, 0.5, 0.5]], "relaxed_in": "r²SCAN", "starting_structure": "a calculated one from the Alexandria database"}, "ground_state": {"method": "r²SCAN", "program": "our DFT code", "energy_above_hull_meV_per_atom": 43, "magnetic_order": "none"}, "run_times": {"this_property": ["Our DFT code, r²SCAN single point with Bader charges (5 atoms, 1,134 k-points): 13 s on 4 vCPUs (AMD EPYC)."]}}